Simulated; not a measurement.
{"formula": "Y3MnRh8", "space_group": "R3m", "property": "relaxed structure and formation energy", "method": {"name": "r²SCAN", "program": "dft", "known_error": "On magnetic metals in our tests, it missed measured formation enthalpies by 0.08 eV per atom and volumes by 2% on average. Its competing phases and elements may have used any of our builds. Put on one zero, their energies agreed within 0.13 meV per atom in nine of ten, but about one magnetic run in fifty ended in another state."}, "notes": ["A learned potential took the relaxation's first steps, and DFT finished it. No distortion of lower symmetry was looked for, except any that an order of spins or orbitals brings, so the crystal may be unstable against one.", "The hull is built from a list of measured and predicted phases of these elements, in the same method. Most of those were relaxed by a learned potential and then loosely by DFT, which in a few left the potential's cell as it was.", "In our tests the cohesive energies of 22 transition metals missed by 0.4 eV per atom on average, and a compound carries its elements' errors in proportion.", "The states at the Fermi level are averaged over about 0.1 eV.", "A label such as Y1 counts that element's sites, in the structure's order.", "The formation energy is relative to hcp Y (ferromagnetic in r²SCAN, unlike the real metal; the moments lower that metal by about 40 meV per Y atom), antiferromagnetic δ-Mn (lower in r²SCAN than its usual form) and fcc Rh.", "Our list of phases has no other structure of this formula, so none was compared.", "r²SCAN can give a metal moments that are too large, or that the real one lacks, and can choose the wrong order."], "caution": "Some of these results are doubtful; see the notes after them.", "values": {"formation_energy_eV_per_atom": -0.62, "energy_above_hull_meV_per_atom": 37, "cohesive_energy_eV_per_atom": 5.55, "band_gap_eV": 0.0, "states_at_fermi_level_per_eV_per_atom": 0.57, "unenhanced_sommerfeld_coefficient_mJ_per_K2_per_mol_of_atoms": 1.33, "density_g_per_cm3": 9.28, "volume_Å3_per_atom": 17.07, "magnetic_order": "antiferromagnetic", "kind_of_order_is_decided_in_this_method": true, "net_moment_μB_per_formula_unit": 0.0, "dimensions_of_bonding": 3, "is_polar": true, "nearest_neighbours_Å": {"Rh–Rh": 2.6, "Mn–Rh": 2.97, "Y–Rh": 2.97}, "neighbours": {"Y1": "12 Rh (3 at 2.97, 3 at 3.06 and 6 at 3.12 Å), 3 Mn at 3.15 Å and 1 Y at 3.30 Å", "Y2": "12 Rh (9 at 3.08 and 3 at 3.12 Å) and 4 Y (3 at 3.28 and 1 at 3.30 Å)", "Y3": "12 Rh (6 at 3.01, 3 at 3.11 and 3 at 3.24 Å), 1 Mn at 3.16 Å and 3 Y at 3.28 Å", "Mn": "12 Rh (3 at 2.97, 3 at 3.06 and 6 at 3.12 Å) and 4 Y (3 at 3.15 and 1 at 3.16 Å)", "Rh1": "6 Rh (3 at 2.60 and 3 at 2.61 Å), 3 Mn at 3.06 Å and 3 Y at 3.06 Å [icosahedron]", "Rh2": "6 Rh (3 at 2.64 and 3 at 2.65 Å) and 6 Y (3 at 3.08 and 3 at 3.11 Å) [icosahedron]", "Rh3": "6 Rh at 2.61 to 2.64 Å, 1 Mn at 2.97 Å and 5 Y (2 at 3.08, 2 at 3.12 and 1 at 3.24 Å) [icosahedron]", "Rh4": "6 Rh at 2.60 to 2.65 Å, 4 Y (1 at 2.97, 2 at 3.01 and 1 at 3.12 Å) and 2 Mn at 3.12 Å [icosahedron]"}, "lowest_mixture_of_other_formulas": [{"formula": "YRh2", "space_group": "Fd-3m", "share_of_atoms": 0.5, "formation_energy_eV_per_atom": -0.774, "structure_is_from": "the Materials Project"}, {"formula": "YRh3", "space_group": "P6_3/mmc", "share_of_atoms": 0.333, "formation_energy_eV_per_atom": -0.598, "structure_is_from": "the Materials Project"}, {"formula": "MnRh", "space_group": "Pm-3m", "share_of_atoms": 0.167, "formation_energy_eV_per_atom": -0.42, "structure_is_from": "the Materials Project"}], "energy_above_that_mixture_meV_per_atom": 37}, "structure": {"cell": {"a": 5.252, "c": 25.719}, "sites": [["Y", "3a", 0, 0, 0], ["Y", "3a", 0, 0, 0.1282], ["Y", "3a", 0, 0, 0.5099], ["Mn", "3a", 0, 0, 0.6329], ["Rh", "3a", 0, 0, 0.3161], ["Rh", "3a", 0, 0, 0.8163], ["Rh", "9b", 0.1671, 0.8329, 0.3987], ["Rh", "9b", 0.167, 0.833, 0.9008]], "relaxed_in": "r²SCAN", "before_relaxation": {"source": "a calculated one from the Alexandria database", "space_group": "R3m", "cell": {"a": 5.289, "c": 25.961}, "sites": [["Y", "3a", 0, 0, 0], ["Y", "3a", 0, 0, 0.1285], ["Y", "3a", 0, 0, 0.5102], ["Mn", "3a", 0, 0, 0.6336], ["Rh", "3a", 0, 0, 0.3163], ["Rh", "3a", 0, 0, 0.8165], ["Rh", "9b", 0.1671, 0.8329, 0.3988], ["Rh", "9b", 0.1669, 0.8331, 0.9009]]}}, "notes_on_the_results": {"notes": ["A non-collinear magnetic order, of which none was calculated, is likely to be lower.", "In its magnetic order, a distortion shifts atoms by up to 0.01 Å, which is averaged out in the structure that is given."]}, "run_times": {"relaxation_and_ground_state": ["The learned potential PET-OMat, first guess at the structure, which DFT may not use (12 atoms): 9 s on 4 vCPUs (AMD EPYC).", "r²SCAN single point, 3 runs (12 atoms, spin-polarised): from 9 s (49 k-points) to 53 s (200 k-points, light settings) on 4 vCPUs, summing to 1.9 min.", "r²SCAN single point, 7 runs (spin-polarised): from 15 s (12 atoms, 500 k-points) to 80 s (24 atoms, 256 k-points) on 16 vCPUs, summing to 4.5 min.", "r²SCAN relaxation, 4 runs (spin-polarised): from 26 s (12 atoms, 512 k-points, 5 steps) to 89 s (24 atoms, 256 k-points, 4 steps) on 16 vCPUs, summing to 3.3 min.", "r²SCAN single point with band energies (24 atoms, 256 k-points, bands at 196 k-points, spin-polarised): 2.5 min on 16 vCPUs (AMD EPYC).", "Together these used 2.9 vCPU-hours."]}}